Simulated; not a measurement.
{"formula": "MgZrPd", "space_group": "P-62m", "property": "plasma frequency and Fermi velocity", "method": {"name": "r²SCAN", "program": "The DFT code and BoltzTraP2 26.3.1", "known_error": "In our tests on 28 metals, its plasma frequencies missed the measured ones by 13% in the median and were mostly too high, most of all in the magnets Fe and FeSn, at 1.7 and 2.6 times the measured."}, "notes": ["BoltzTraP2 interpolated the bands from 273 irreducible k-points. The sums over the Fermi surface are at 300 K, without spin–orbit coupling. The plasma frequency is Drude's, unscreened. All electrons are taken to have one mean free path λ, which isn't calculated. Correlations that make electrons heavier are left out."], "structure": {"cell": {"a": 7.366, "c": 3.636}, "sites": [["Mg", "3f", 0.253, 0, 0], ["Zr", "3g", 0.5883, 0, 0.5], ["Pd", "1b", 0, 0, 0.5], ["Pd", "2c", "1/3", "2/3", 0]], "relaxed_in": "r²SCAN", "starting_structure": "a calculated one from the Open Quantum Materials Database"}, "values": {"plasma_frequency_eV": 3.06, "rms_fermi_velocity_1e5_m_per_s": 2.92, "resistivity_times_mean_free_path_1e-16_ohm_m2": 16.5, "lowest_plasma_frequency_eV": 2.49, "highest_plasma_frequency_eV": 3.97, "resistivity_times_mean_free_path_along_best_axis_1e-16_ohm_m2": 10.9, "resistivity_times_mean_free_path_along_worst_axis_1e-16_ohm_m2": 22.3}, "ground_state": {"method": "r²SCAN", "program": "dft", "energy_above_hull_meV_per_atom": 52, "magnetic_order": "none"}, "notes_on_the_results": {"notes": ["The plasma frequency is 2.49 eV in the ab plane and 3.97 along c, with a root mean square of 3.06. On their own k-mesh, these sums have 0.80 states per eV and atom at the Fermi level.", "The resistivity times λ is 22.3 × 10⁻¹⁶ Ω m² in the ab plane and 10.9 along c, with a harmonic mean of 16.5."]}, "run_times": {"this_property": ["r²SCAN single point with band energies, 2 runs (9 atoms, 297 k-points): 25 s (bands at 56 k-points) and 25 s (bands at 120 k-points) on 4 vCPUs (AMD EPYC).", "r²SCAN single point with band energies, 3 runs (9 atoms, 297 k-points): from 21 s (bands at 273 k-points) to 26 s (bands at 320 k-points) on 16 vCPUs (AMD EPYC), summing to 69 s.", "BoltzTraP2, band interpolation and Boltzmann transport, 3 runs (9 atoms, 6 bands): from 3 s (56 irreducible k-points) to 4 s (273 irreducible k-points) on 4 vCPUs (Intel Xeon), summing to 10 s.", "Together these used 22 vCPU-minutes."]}}